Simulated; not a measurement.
{"formula": "BiAlO3", "space_group": "Pnma", "property": "refractive index and optical absorption", "method": {"name": "r²SCAN with spin–orbit coupling, by independent particles, with the shift that would give HSE06's gap without the coupling, and without excitons, local fields or phonons", "program": "dft", "known_error": "In our tests it missed 15 measured gaps of compounds of Tl, Pb or Bi by 0.4 eV on average, mostly too low, and eight refractive indices were 4% too high."}, "notes": ["Each transition is smeared by 0.1 eV, which limits how well an onset is placed.", "The remaining notes are on the crystal's structure and ground state.", "With spin–orbit coupling a gap in r²SCAN is usually too narrow, so it needn't be nearer the real one than the gap without."], "caution": "The crystal's structure or ground state is in some doubt; see the notes after the results.", "values": {"refractive_index_at_long_wavelengths": 2.51, "electronic_permittivity": 6.28, "refractive_index_at_589_nm": 2.66, "refractive_index_at_589_nm_by_polarisation": {"along a": 2.63, "along b": 2.68, "along c": 2.67}, "birefringence_at_long_wavelengths": 0.037, "birefringence_at_589_nm": 0.057, "abbe_number": 12, "onset_of_direct_absorption_at_1_per_μm_eV": 3.1, "onset_above_band_gap_eV": 0.18, "onset_of_direct_absorption_at_10_per_μm_eV": 3.49, "direct_absorption_at_589_nm_per_μm": 0, "efficiency_of_an_ideal_solar_cell_0.5_μm_thick_by_direct_absorption_percent": 3.1}, "structure": {"cell": {"a": 5.383, "b": 7.549, "c": 5.328}, "sites": [["Bi", "4c", 0.0397, 0.25, 0.494], ["Al", "4a", 0, 0, 0], ["O", "4c", 0.4845, 0.25, 0.563], ["O", "8d", 0.2192, 0.5329, 0.7188]], "relaxed_in": "r²SCAN", "starting_structure": "a calculated one from the Alexandria database"}, "ground_state": {"method": "r²SCAN", "program": "dft", "energy_above_hull_meV_per_atom": 73, "magnetic_order": "none"}, "notes_on_the_results": {"notes": ["Every transition is moved up by 0.56 eV, which without the coupling would make the least direct gap 3.67 eV, as in HSE06. The coupling narrows r²SCAN's least direct gap by 0.57 eV, to 2.53 eV, which the shift makes 3.10 eV. It narrows r²SCAN's band gap by 0.55 eV, and the same change turns the 3.47 eV in HSE06 into 2.91 eV.", "Some polarisation reaches 1 per μm at 3.10 eV, and at 3.34 eV all of them do, a spread of 0.24 eV. By axis, it is first reached at 3.34 eV along a, 3.10 eV along b and 3.27 eV along c.", "Up to 10 eV, the mean ε₂, smoothed by 0.1 eV, has peaks of 6.9 at 4.2 eV, 8.4 at 5.3 eV and 6.7 at 7.6 eV.", "Sunlight (AM1.5G) offers 2.4 mA/cm² above the band gap of 2.91 eV, of which a film 500 nm thick on a mirror, with no reflection at its front, absorbs 1.3 by direct transitions. With only the radiative loss of a perfect absorber with that gap, a film's efficiency would be 3.1%.", "Without the coupling, by the same functional and shift, absorption would reach 1 per μm at 3.67 eV, which is 0.20 eV above its band gap of 3.47 eV; the spread between polarisations would be 0.32 eV; the index at 589 nm would be 2.50; the Abbe number would be 18.9; a film's efficiency would be 0.5%.", "The remaining notes are on the crystal's structure and ground state.", "Another structure of this formula, one built by analogy with a form of BiGaO₃, in space group Pcca, lies 27 meV per atom below the crystal.", "Another structure of this formula, a measured one (COD 4002369) in space group R3c, lies 20 meV per atom below the crystal.", "Without spin–orbit coupling, a wide gap in r²SCAN of an oxide of Bi is typically within about 10% of the measured edge of absorption."]}, "run_times": {"this_property": ["r²SCAN single point (20 atoms, 54 k-points): 9 s on 4 vCPUs (AMD EPYC).", "HSE06 single point with band energies (20 atoms, 54 k-points, bands at 7 k-points): 27 s on 16 vCPUs (AMD EPYC).", "r²SCAN+SOC single point with band energies (20 atoms, 54 k-points, with a search for the band edges over many further k-points): 11 s on 16 vCPUs (AMD EPYC).", "r²SCAN+SOC single point with independent-particle optics (20 atoms, 108 k-points, 2,916-point k-mesh for the optics, 248 bands): 13 min on 16 vCPUs (AMD EPYC).", "r²SCAN single point with independent-particle optics (20 atoms, 108 k-points, 2,916-point k-mesh for the optics, 124 bands): 90 s on 16 vCPUs (AMD EPYC).", "r²SCAN single point with independent-particle optics (20 atoms, 72 k-points, 124 bands, k·p interpolation between the k-points): 54 s on 4 vCPUs (AMD EPYC).", "Together these used 4.2 vCPU-hours."]}}